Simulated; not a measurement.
{"kind": "a ferroelectric domain wall in a random alloy", "material": "Al₀.₅₀₀Ga₀.₅₀₀N", "phase": "wurtzite (P6₃mc), whose non-polar parent has flat hexagonal layers. That phase is assumed, and needn't be the stable one, nor switch in practice", "condition": "on its own relaxed lattice", "wall": "180° wall on (10-10), the zigzag inversion boundary IDB*", "method": "Plane-wave PAW DFT at 0 K, with no applied field and no zero-point energy, in the DFT code, whose builds are named with the runs below. The main method is r²SCAN+rVV10, on whose forces the structures were relaxed. The periodic cell has 216 sites and two walls, and is 24 Å long. It holds one random arrangement (number 1), with the guests spread evenly over the planes, and its lattice is the single domain's, relaxed in the host's shape. The wall's energy is the mean of four walls, from two cells in which the domains have changed places, so that the alloy's local preference for either domain cancels. One wall was then put at four places, 2.7 Å apart, which climbing elastic bands join, with the wall held flat, so that all the rows of atoms in one plane reverse together. A wall that moves row by row meets lower barriers. The learned potential PET-MAD proposed starts and steps. It relaxed 6 shaken copies of each single domain, 11 of each place of the wall and several starting paths for each band, and DFT tried the lowest. A copy of a single domain in which a row had reversed wasn't counted, though in a rich alloy one can be lower. The values in r²SCAN, PBEsol, LDA and HSE06 are single points on the main method's structures, stretched as each one's lattice of the pure host is, which tend to agree better than separate relaxations would. In a rich alloy the pure host's stretch leaves the other methods under stress. The DFT code's energies are on a shifted 2×2×1 k-mesh, at a cutoff of 540 eV (510 in HSE06). Its search for lower electronic states was on for each of those points, which were closed shells, without spin.", "numerical_checks": "One arrangement in a small cell is only a sample. Along one series of AlScN the wall's energy strayed from a smooth trend by up to about 20%. Barriers hold only for the cell that is named, since in AlN eight lone defects' effects on one changed by 100% of their mean size, on average, in a cell of twice the area.", "series": ["The 180° wall on (10-10), the zigzag inversion boundary IDB*, in AlN alloyed with Ga, in arrangement 1, changing the share of its Al that is replaced", "The 180° wall on (10-10), the zigzag inversion boundary IDB*, in AlN with about 50% of its Al replaced, in arrangement 1, changing the guests"], "lab_check": "No measured barrier or binding energy was found, nor any directly measured wall energy, so those are unchecked. The main method met five of six marks on walls' structure and gap, which were set beforehand. At GaN's (10-10) wall one domain's Ga layers lie 7.5 pm along c from the other's N layers, against a measured 8 ± 1 (7% less), and the wall expands by 4.7 pm, against 0 ± 4, which is the miss (1.7% of the planes' spacing; Labat et al., doi:10.1021/acsnano.5b03857). That plane is lower than (11-20), as is seen. The gap there is unchanged within 0.4%, where luminescence suggests a fall of 0.55% (arXiv:1607.04036). That met its mark only barely, so small changes of a gap shouldn't be trusted. In GaN with 31% Sc, the steps between facing columns are 2% larger for the metals, and 15% smaller for N, than those imaged in a film that its authors modelled at that share (arXiv:2312.08645).", "wall_energy_mJ_per_m2": {"r²SCAN+rVV10": 307, "r²SCAN": 292, "PBEsol": 292, "LDA": 311, "HSE06": 289}, "mean_barrier_of_the_three_steps_in_both_directions_mJ_per_m2": {"r²SCAN+rVV10": 554, "r²SCAN": 552, "PBEsol": 515, "LDA": 543, "HSE06": 553}, "agreement": "The methods agree on the sign of the wall's energy, and span 7% of the largest value. The methods agree on the sign of the mean barrier to one step of the wall, and span 7% of the largest value.", "frame": "The wall lies in the xy plane, with the domain A above it and B below, and a step moves it upwards, so that B grows. From the non-polar parent, A's cations are shifted against its anions towards +x, and B's towards −x, and at a 90° wall both towards +z as well. A row is a line of atoms along x.", "steps": [{"band": 1, "cations_in_the_rows_that_reverse": {"Ga": 6, "Al": 6}, "barrier_upwards_and_downwards_eV": {"r²SCAN+rVV10": [3.183, 3.219], "r²SCAN": [3.181, 3.217], "PBEsol": [2.962, 2.999], "LDA": [3.08, 3.113], "HSE06": [3.184, 3.214]}}, {"band": 2, "cations_in_the_rows_that_reverse": {"Al": 6, "Ga": 6}, "barrier_upwards_and_downwards_eV": {"r²SCAN+rVV10": [3.321, 3.352], "r²SCAN": [3.317, 3.351], "PBEsol": [3.104, 3.133], "LDA": [3.222, 3.248], "HSE06": [3.309, 3.351]}}, {"band": 3, "cations_in_the_rows_that_reverse": {"Al": 6, "Ga": 6}, "barrier_upwards_and_downwards_eV": {"r²SCAN+rVV10": [3.404, 3.384], "r²SCAN": [3.401, 3.379], "PBEsol": [3.182, 3.161], "LDA": [3.299, 3.275], "HSE06": [3.394, 3.362]}}], "in_r²SCAN+rVV10": {"lattice_Å": {"a": 3.138, "c": 5.083}, "shift_between_the_domains_as_a_share_of_the_pure_host's": 1.05, "wall's_area_in_the_cell_Å2": 95.7, "pure_host's_wall_energy_mJ_per_m2": 257, "bonds_and_charges": {"about": "An ion's neighbours are the counter-ions within 1.27 times the mean of its three shortest bonds.", "in_a_single_domain": {"Al": {"ions_by_number_of_neighbours": {"4": 54}, "shortest_mean_longest_bond_Å": [1.877, 1.892, 1.911], "least_and_most_Bader_charge": [2.5, 2.5]}, "N": {"least_and_most_Bader_charge": [-2.49, -1.68]}, "Ga": {"ions_by_number_of_neighbours": {"4": 54}, "shortest_mean_longest_bond_Å": [1.926, 1.943, 1.965], "least_and_most_Bader_charge": [1.66, 1.67]}}, "within_2.9_Å_of_the_walls": {"Al": {"ions_by_number_of_neighbours": {"4": 24}, "shortest_mean_longest_bond_Å": [1.863, 1.886, 1.926], "least_and_most_Bader_charge": [2.5, 2.5]}, "N": {"least_and_most_Bader_charge": [-2.49, -1.68]}, "Ga": {"ions_by_number_of_neighbours": {"4": 24}, "shortest_mean_longest_bond_Å": [1.911, 1.937, 2.006], "least_and_most_Bader_charge": [1.65, 1.68]}}}}, "gap_on_the_k-mesh,_which_misses_Γ,_in_a_single_domain_and_with_the_walls_eV": {"r²SCAN+rVV10": [4.27, 4.23], "HSE06": [5.13, 5.08]}, "structure_in_r²SCAN+rVV10": {"about": "The atoms within 2.9 Å of the plane where the domains were joined, in Å.", "cell": [[10.165, 0.0, 0.0], [0.0, 9.415, 0.0], [-0.019, 1.569, 24.539]], "atoms": ["Ga -0.374 6.277 -1.810", "N 2.832 6.316 -1.811", "Al -0.355 -0.016 -1.826", "N 2.768 -0.049 -1.853", "Ga -0.390 3.149 -1.820", "N 2.852 3.143 -1.872", "Al 4.724 6.265 -1.814", "N 7.851 6.231 -1.845", "Ga 4.709 -0.007 -1.810", "N 7.927 0.031 -1.811", "Al 4.743 3.151 -1.818", "N 7.830 3.147 -1.831", "Al 2.182 7.841 -0.939", "N 0.261 7.875 -0.931", "Ga 2.195 1.567 -0.982", "N 0.217 1.540 -0.974", "Ga 2.217 4.709 -0.947", "N 0.235 4.704 -0.899", "Ga 7.288 7.847 -0.960", "N 5.312 7.807 -0.950", "Al 7.292 1.575 -0.954", "N 5.373 1.598 -0.981", "Al 7.242 4.697 -0.956", "N 5.316 4.711 -0.943", "Al 0.344 7.842 0.956", "N 2.267 7.806 0.948", "Ga 0.292 1.570 0.968", "N 2.268 1.574 0.946", "Al 0.348 4.709 0.973", "N 2.257 4.738 0.995", "Ga 5.405 7.829 0.979", "N 7.382 7.880 0.978", "Ga 5.434 1.577 0.952", "N 7.438 1.571 0.936", "Al 5.421 4.712 0.944", "N 7.337 4.667 0.927", "Ga 2.866 9.408 1.839", "N -0.280 9.366 1.864", "Ga 2.886 3.142 1.849", "N -0.295 3.184 1.855", "Al 2.897 6.277 1.828", "N -0.253 6.278 1.789", "Al 7.995 9.427 1.822", "N 4.797 9.425 1.840", "Al 7.978 3.142 1.815", "N 4.824 3.173 1.817", "Ga 7.977 6.258 1.815", "N 4.791 6.227 1.857"]}, "run_times": ["r²SCAN+rVV10 relaxation of the unit cell, with starts or steps proposed by the learned potential PET-MAD, and its Berry phases (4 atoms): 26 s on 8 vCPUs (AMD EPYC).", "r²SCAN+rVV10 relaxations and elastic bands of a clean wall in the DFT code, with starts or steps proposed by the learned potential PET-MAD (36 atoms): 259 s on 8 vCPUs (AMD EPYC).", "r²SCAN+rVV10 single points, with a search for lower electronic states, 2 runs (36 to 216 atoms): 39 to 1,316 s each on 8 vCPUs (AMD EPYC).", "r²SCAN+rVV10 relaxations of the alloy's two single domains, in the DFT code, with starts or steps proposed by the learned potential PET-MAD (216 atoms): 335 s on 8 vCPUs (AMD EPYC).", "r²SCAN+rVV10 relaxations of the alloy with the wall at one place, in the DFT code, with starts or steps proposed by the learned potential PET-MAD, 5 runs (216 atoms): 226 to 321 s each on 8 vCPUs (AMD EPYC).", "r²SCAN+rVV10 elastic bands of one step of the wall, in the DFT code, with starts or steps proposed by the learned potential PET-MAD, 3 runs (216 atoms): 1,229 to 1,366 s each on 8 vCPUs (AMD EPYC).", "r²SCAN relaxation of the unit cell, with starts or steps proposed by the learned potential PET-MAD, and its Berry phases (4 atoms): 22 s on 8 vCPUs (AMD EPYC).", "r²SCAN single points, with a search for lower electronic states (216 atoms): 1,023 s on 8 vCPUs (AMD EPYC).", "PBEsol relaxation of the unit cell, with starts or steps proposed by the learned potential PET-MAD, and its Berry phases (4 atoms): 20 s on 8 vCPUs (AMD EPYC).", "PBEsol single points, with a search for lower electronic states (216 atoms): 431 s on 8 vCPUs (AMD EPYC).", "LDA relaxation of the unit cell, with starts or steps proposed by the learned potential PET-MAD, and its Berry phases (4 atoms): 17 s on 8 vCPUs (AMD EPYC).", "LDA single points, with a search for lower electronic states (216 atoms): 404 s on 8 vCPUs (AMD EPYC).", "HSE06 relaxation of the unit cell, with starts or steps proposed by the learned potential PET-MAD (4 atoms): 19 s on 8 vCPUs (AMD EPYC).", "HSE06 single points, with a search for lower electronic states (216 atoms): 182 s on one H200."]}